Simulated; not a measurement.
{"property": "adsorption energy", "adsorbate": "GaBr3", "adsorbate_name": "gallium tribromide", "adsorbate_formula": "Br3Ga", "surface": "bare Cu(111)", "series": ["Adsorption of compounds of Ga on bare Cu(111), changing the ligands", "Adsorption of the compounds MBr3 on bare Cu(111), changing the central atom M", "Adsorption of GaBr3 on the metals, nitrides and oxides that meet in selective deposition, changing the surface"], "definition": "The energy of the slab with one adsorbate, less those of the relaxed clean slab and the free adsorbate, so that a negative one means binding. It has no zero-point, thermal or spin–orbit term.", "method": "Plane-wave PAW DFT, with a dipole correction and Gaussian smearing of 0.2 eV, extrapolated to none. r²SCAN+rVV10 relaxed the slabs at a cutoff of 570 eV with a shifted 2×2 mesh, and their energies are single points with a shifted 4×4 mesh. rev-vdW-DF2 and vdW-DF2 each relaxed the lowest structure and its references again, with no search of its own (so a looser form may be lower in it) and with the slab scaled to its own lattice, at 510 eV (570 for vdW-DF2). The free adsorbate is in a box, at Γ with 0.01 eV of smearing. The DFT code's cutoffs are the middle of a smooth edge, and its single points have its search for lower electronic states. The slab's runs have no spin.", "slab": "The slab was cut from the bulk crystal, with 4 atomic layers. The lowest 2 are held at the bulk's places. Its cell has 64 Cu, and one adsorbate on one side, which is 1.14 per nm².", "search": "The learned potential PET-MAD with D3 and another learned potential proposed poses from 208 starts and 48 further moves. DFT took a few steps in 12 trials, and went on to relax 5. The search was for the whole molecule, and didn't look for its reactions, whose products may lie much lower. Starts were put in contact, so a barrier may lie between the gas and a structure here.", "known_errors": "Against 16 measured energies of NH₃ and small organic molecules on Cu, Ag, Au and Pt, r²SCAN+rVV10 failed our check. It missed them by 0.22 eV on average (31% of their mean), always binding too strongly, and changes between like cases by 0.22 eV (42%). The other methods' errors in the energies were 11% in rev-vdW-DF2, 34% in vdW-DF2 and 55% in RPBE (4 cases). None of those adsorbates had Br or Ga. Against the RPA on its own structures, on Cu, Ru, Mo and TiN, r²SCAN+rVV10 bound molecules more strongly by 0.42 eV on average (44%, in 38 cases), and atoms and radicals by 0.45 eV (12%, in 17). rev-vdW-DF2 did so by 21% and 13%. In 70 random cases, two searches that were at least as thorough as this one differed by over 0.05 eV in five (by up to 1.2 eV, or about 50%), and in a sixth only one of them found a minimum with the molecule whole. So a lower structure is missed in a few per cent or more. In 25 cases, 1.3 to 2 times the area moved the energy by 0.02 eV on average (1%), and 0.19 at most. On ten metallic faces two more held layers moved CO's and O's energies by 0.06 eV on average (2%), and by 0.13 at most.", "notes": ["The energies count from a single molecule, but its vapour can be largely dimers or larger clusters, from which it would bind less strongly."], "adsorption_energy_eV": {"r²SCAN+rVV10": -2.3, "rev-vdW-DF2": -1.93, "vdW-DF2": -1.3}, "agreement": "The 3 functionals agree on the sign. They span 1.00 eV, or 43% of r²SCAN+rVV10's value.", "lower_product_from_another_start": {"about": "So in r²SCAN+rVV10 the whole adsorbate is at best metastable. The barrier to this wasn't calculated and may be high, and other products may lie lower.", "binding": "It is split into BrGa (bonded to the surface's Cu) and 2 × Br (bonded to the surface's Cu). Within the adsorbate 2 Br–Ga bonds opened.", "energy_from_the_same_zero_eV": {"r²SCAN+rVV10": -2.96, "rev-vdW-DF2": -2.47, "vdW-DF2": -1.62}}, "log10_of_the_desorption_rate_per_s": {"about": "Only an estimate, which takes the binding energy for the barrier. Its prefactor of 1e16 per second is assumed, and could be off by two or three powers of ten. Each 0.1 eV of error in the energy is about another, and r²SCAN+rVV10 mostly binds too strongly, so the true rate is probably higher, and may lie outside the range. A reaction may come first.", "150 °C": {"r²SCAN+rVV10": -11, "range_over_the_functionals": [-11, 1]}, "300 °C": {"r²SCAN+rVV10": -4, "range_over_the_functionals": [-4, 5]}}, "in_r²SCAN+rVV10": {"geometry": {"about": "A bond here is a distance within 0.4 Å of the sum of two covalent radii, or 0.3 Å with H.", "binding": "Its Ga is bonded to 3 Cu of the surface; 3 of its Br are each bonded to 1 Cu of the surface.", "bonds_to_the_surface": {"adsorbate Ga (which had bonds to 3 Br) to surface Cu": {"ang": [2.48, 2.48, 2.49], "bond_index_ICOBI": [0.23, 0.23, 0.23]}, "adsorbate Br (which had bonds to 1 Ga) to surface Cu": {"ang": [2.65, 2.66, 2.67], "bond_index_ICOBI": [0.14, 0.13, 0.13]}}, "height_of_its_lowest_Ga_over_the_outermost_Cu_ang": 1.93, "its_most_changed_bonds_free_and_adsorbed_ang": {"Br–Ga": [[2.247, 2.45], [2.247, 2.445], [2.247, 2.442]]}, "angles_free_and_adsorbed_deg": {"at its bonded Ga": [[120.0, 120.0, 120.0], [109.6, 109.8, 111.0]]}, "largest_move_in_the_slab_but_for_H_ang": {"Cu": 0.14}, "shortest_distance_to_its_periodic_images_ang": 6.04}, "parts_of_the_energy_eV": {"straining_the_slab": 0.17, "straining_the_adsorbate": 1.19, "between_its_periodic_images_without_the_slab": 0.0, "joining_the_two_in_those_shapes": -3.67}, "rVV10's_term_within_the_whole_eV": -0.62, "bader_charges_e": {"net_on_the_adsorbate's_atoms": -0.5, "at_its_closest_bonds_before_and_after": {"adsorbate Ga (which had bonds to 3 Br)": [1.37, 0.94], "adsorbate Br (which had bonds to 1 Ga)": [-0.46, -0.48], "surface Cu": [-0.03, -0.03]}}, "dipole_of_the_free_adsorbate_debye": 0.0, "work_function_clean_and_covered_eV": [4.93, 5.18], "d_band_centre_of_the_clean_site_from_the_fermi_level_eV": {"Cu": -2.6}, "vibrations": {"about": "Harmonic and unscaled. The slab is fixed but for atoms bonded to the adsorbate (unless 6.5 or more times as heavy as their partner), so some modes are partly the slab's. The zero-point change is with all of it fixed. The adsorbed list has only modes with over 12% of their kinetic energy on the adsorbate, so it may lack the Cu–Ga and Br–Cu stretching against the surface, in which mostly the slab's lighter atom moves. Modes against the surface are rough, and those under 100 cm⁻¹ aren't listed.", "free_per_cm": [349, 347, 228, 110], "adsorbed_per_cm": [246, 233, 230, 192, 180, 179, 178, 110], "change_of_zero_point_energy_on_adsorption_eV": 0.0}, "structure": {"about": "In Å, from the slab's nearest atom, with z along the outward normal.", "cell_ang": [[10.07, 0.0, 0.0], [-5.035, 8.721, 0.0], [0.0, 0.0, 27.0]], "adsorbate": ["Ga 1.25 0.73 2.02", "Br 1.23 -1.58 2.81", "Br -0.76 1.89 2.80", "Br 3.24 1.91 2.80"], "nearest_atoms_of_the_slab": ["Cu 0.00 0.00 0.00", "Cu 1.26 2.18 0.00", "Cu 2.51 0.00 -0.01", "Cu -1.27 2.19 0.22", "Cu 3.78 2.19 0.21", "Cu 1.25 -2.19 0.21", "Cu 2.51 4.38 0.07", "Cu -1.27 -2.18 0.07", "Cu 0.00 4.37 0.06", "Cu -2.53 -0.01 0.06", "Cu 5.04 -0.01 0.07", "Cu 3.79 -2.18 0.07"]}}, "as_the_other_functionals_relaxed_it": {"rev-vdW-DF2": {"lattice_longer_by_percent": 1.3, "bond_from_its_Ga_to_Cu_ang": 2.51}, "vdW-DF2": {"lattice_longer_by_percent": 5.4, "bond_from_its_Ga_to_Cu_ang": 2.64}}, "orbital_levels_from_the_vacuum_eV": {"about": "An empty level within 1.2 eV of the vacuum is left out.", "r²SCAN+rVV10": {"free_adsorbate": {"highest_filled": -7.7, "lowest_empty": -2.97}}}, "runs_below": "They are those on the slab with its adsorbate, and any that ran out of memory. The references' had like inputs, and are left out with their warnings. The first steps were stopped after six on purpose, which the DFT code can call a failure.", "run_times": ["relaxations with a learned potential, and not DFT (68 atoms): 27 s on one shared H100.", "search for poses with the learned potential PET-MAD-S 1.6.0 and D3 (68 atoms): 1,030 s on 16 vCPUs (AMD EPYC).", "r²SCAN+rVV10 first steps from several poses in the DFT code, 4 runs (68 atoms): 244 to 752 s each on 8 vCPUs (AMD EPYC, Intel Xeon).", "r²SCAN+rVV10 relaxation, 2 runs (68 atoms): 109 to 234 s each on 8 vCPUs (AMD EPYC, Intel Xeon).", "r²SCAN+rVV10 forces at displaced structures, for vibrations, in the DFT code (68 atoms): 3,593 s on 8 vCPUs (AMD EPYC).", "r²SCAN+rVV10 single point, 3 runs (68 atoms): 232 to 397 s each on 16 vCPUs (AMD EPYC).", "rev-vdW-DF2 relaxation, 2 runs (68 atoms): 103 to 149 s each on 8 vCPUs (AMD EPYC, Intel Xeon).", "rev-vdW-DF2 single point, 2 runs (68 atoms): 67 to 91 s each on 16 vCPUs (AMD EPYC).", "vdW-DF2 relaxation, 2 runs (68 atoms): 155 to 165 s each on 8 vCPUs (AMD EPYC).", "vdW-DF2 single point, 2 runs (68 atoms): 85 to 90 s each on 16 vCPUs (AMD EPYC)."]}